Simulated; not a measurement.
{"formula": "MgGeAs2", "space_group": "I-42d", "property": "surface energy and band edges", "of": {"face": "(1 0 1)", "terminations": ["As, with Mg at 0.66 Å beneath it as cut", "Mg, with As at 0.79 Å beneath it as cut"]}, "method": {"name": "r²SCAN on a slab, with HSE06 for the band edges that are marked so", "program": "dft", "known_error": "We haven't tested such a face's values against measurement."}, "notes": ["The surface stress is rough: in our test on one face of a metal, it went from 0.8 to 1.9 N/m with the mesh and the thickness.", "The cut breaks 8.0 Mg–As (2.62 Å) and 2.7 Ge–As (2.44 Å) bonds per nm², for the two new faces together.", "The slab's two sides differ, so its energy and stress are their means, and any pair of numbers is in the order of the terminations.", "The slab is bare and stoichiometric. A learned potential (PET-OMat) chose its cut and starting positions, from which r²SCAN relaxed it, with its middle held. A reconstruction may have been missed.", "The remaining notes are on the crystal's structure and ground state.", "The gap in r²SCAN is typically 20 to 30% too narrow, by our tests."], "caution": "Some of these results are doubtful; see the notes after them.", "structure": {"cell": {"a": 5.963, "c": 11.097}, "sites": [["Mg", "4a", 0, 0, 0], ["Ge", "4b", 0, 0, 0.5], ["As", "8d", 0.2753, 0.25, 0.125]], "relaxed_in": "r²SCAN", "starting_structure": "a calculated one from the Materials Project", "slab": {"atoms": 32, "thickness_A": 21.0, "surface_cell": {"a": 5.96, "b": 6.97, "gamma": 115.3}}}, "values": {"mean_surface_energy_J_per_m2": 0.91, "ionisation_energy_eV": null, "electron_affinity_eV": null, "mean_tensile_surface_stress_averaged_over_directions_N_per_m": 2.0, "outer_atoms_move_out_from_slab_middle_A": [{"As": -0.26}, {"Mg": -0.82}]}, "ground_state": {"method": "r²SCAN", "program": "dft", "energy_above_hull_meV_per_atom": 8, "magnetic_order": "none"}, "notes_on_the_results": {"notes": ["Once relaxed, the slab seems to have an electric field inside, which tilts its levels from one face to the other. So its levels are unreliable, and aren't given as values.", "Relaxing forms new As–As bonds of 2.70 Å.", "It moves Mg atoms by up to 1.2 Å, so the values are of a face that has rearranged, and may no longer end as it was cut.", "The slab has no gap, because its faces have states of their own or charge passes between them. Moments or a larger reconstruction could open a gap and lower the energy.", "Another cut of this face gives 0.78 J/m², as the mean of its two sides.", "Another cut of this face gives 0.8 J/m²."]}, "run_times": {"this_property": ["The learned potential PET-OMat, screening and relaxations of candidate slabs, 3 runs (at most 128 atoms): from 63 s (1 face) to 3.8 min (13 faces) on 16 vCPUs, summing to 6.0 min.", "r²SCAN relaxation in a fixed cell, 11 runs (cell with vacuum): from 69 s (24 atoms, 9 k-points, 6 steps) to 24 min (64 atoms, 8 k-points, 5 steps) on 16 vCPUs (AMD EPYC), summing to 82 min.", "r²SCAN single point, 8 runs: from 5 s (8 atoms, 54 k-points) to 86 s (8 atoms, 1,040 k-points) on 4 vCPUs (AMD EPYC), summing to 3.5 min.", "r²SCAN single point, 23 runs: from 14 s (16 atoms, 105 k-points) to 24 min (64 atoms, 40 k-points, cell with vacuum) on 16 vCPUs, summing to 74 min.", "r²SCAN single point with band energies, 4 runs (cell with vacuum): from 4.8 min (40 atoms, 9 k-points, bands at 20 k-points) to 6.5 min (64 atoms, 15 k-points, bands at 17 k-points) on 16 vCPUs (AMD EPYC), summing to 24 min.", "r²SCAN single point with band energies, 2 runs (8 atoms, bands at 1 k-point): 4 s (32 k-points) and 5 s (75 k-points) on 4 vCPUs (AMD EPYC).", "HSE06 single point with band energies (8 atoms, 75 k-points, bands at 4 k-points): 38 s on 16 vCPUs (AMD EPYC).", "HSE06 single point, 4 runs (cell with vacuum): from 5.9 min (24 atoms, 4 k-points) to 70 min (48 atoms, 6 k-points) on 16 vCPUs (AMD EPYC), summing to 2.3 h.", "HSE06 single point (48 atoms, 6 k-points, cell with vacuum): 38 min on 32 vCPUs (AMD EPYC).", "Together these used 107 vCPU-hours.", "These runs were for 6 cuts of its faces together."]}}